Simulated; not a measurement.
{"formula": "Cu(SO2)2(PF6)2", "space_group": "Fdd2", "property": "Bader charges", "method": {"name": "r²SCAN, with Bader's analysis of the density", "program": "our DFT code", "known_error": "In our tests on over 100 crystals, our DFT code's and VASP's mean charges of an element differed by 0.01 e in the median, and by about 0.3 e at most, in perchlorates, where our DFT code's match a calculation with all the electrons."}, "notes": ["A Bader charge is not an oxidation state: in a salt it's usually smaller, and in an alloy it also counts how the atoms share the space.", "Our own script averages the atoms' charges, and gives any maximum of the density on a bond between two like atoms of a non-metal or metalloid to those atoms.", "The remaining notes are on the crystal's structure and ground state.", "r²SCAN binds monovalent Cu in oxides too weakly against divalent Cu and the metal, by about 0.1 eV for each Cu atom in our test against measurement. So it makes Cu₂O unstable against CuO and Cu, though the real one is stable.", "r²SCAN can choose the wrong magnetic order, or give one to a crystal that really has none."], "caution": "The crystal's structure or ground state is in some doubt; see the notes after the results.", "values": {"mean_charges_e": {"Cu": 1.45, "P": 4.0, "S": 2.55, "O": -1.21, "F": -0.81}, "mean_basin_volumes_Å3": {"Cu": 9.3, "P": 2.2, "S": 14.7, "O": 16.8, "F": 14.0}}, "structure": {"cell": {"a": 14.464, "b": 17.765, "c": 8.763}, "sites": [["Cu", "8a", 0, 0, -0.0395], ["P", "16b", 0.0979, 0.1959, 0.9108], ["S", "16b", 0.0979, 0.1608, 0.4186], ["O", "16b", 0.0682, 0.1086, 0.3052], ["O", "16b", 0.0811, 0.4653, 0.6235], ["F", "16b", 0.0187, 0.2078, 0.0366], ["F", "16b", 0.0246, 0.1918, 0.7772], ["F", "16b", 0.0676, 0.4326, 0.0489], ["F", "16b", 0.0731, 0.4481, 0.3085], ["F", "16b", 0.1089, 0.2853, 0.8951], ["F", "16b", 0.0921, 0.1055, 0.9416]], "relaxed_in": "r²SCAN", "starting_structure": "a calculated one from the Open Quantum Materials Database"}, "ground_state": {"method": "r²SCAN", "program": "our DFT code", "energy_above_hull_meV_per_atom": 34, "magnetic_order": "ferromagnetic", "kind_of_order_is_decided_in_this_method": false}, "notes_on_the_results": {"notes": ["The remaining notes are on the crystal's structure and ground state.", "The crystal's relaxation moved far from the starting structure.", "The magnetic order is undecided, since the lowest states are too close to rank with confidence.", "Without a U, the gap in r²SCAN of a compound with moments on an open d shell can be several times too narrow."]}, "run_times": {"this_property": ["Our DFT code, r²SCAN single point with Bader charges (42 atoms, 128 k-points, spin-polarised): 2.8 min on 16 vCPUs (AMD EPYC)."]}}